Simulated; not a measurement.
{"property": "adsorption energy", "adsorbate": "SiH2(NHtBu)2", "adsorbate_name": "bis(tert-butylamino)silane", "adsorbate_formula": "C8H22N2Si", "surface": "α-cristobalite SiO₂(101) with 4.9 single silanols per nm²", "series": ["Adsorption of the disubstituted silanes, SiH2X2, on α-cristobalite SiO₂(101) with 4.9 single silanols per nm², changing the group X", "Adsorption of SiH2(NHtBu)2 on hydroxylated crystalline oxides, changing the oxide", "Adsorption of SiH2(NHtBu)2 on hydroxylated SiO₂, changing its form and face", "Adsorption of SiH2(NHtBu)2 on the metals, nitrides and oxides that meet in selective deposition, changing the surface", "Adsorption of SiH2(NHtBu)2 on α-cristobalite SiO₂(101), changing how the surface is ended"], "definition": "The energy of the slab with one adsorbate, less those of the relaxed clean slab and the free adsorbate, so that a negative one means binding. It has no zero-point, thermal or spin–orbit term.", "method": "Plane-wave PAW DFT, with a dipole correction and Gaussian smearing of 0.01 eV, extrapolated to none. r²SCAN+rVV10 relaxed the slabs at a cutoff of 570 eV with the Γ point. rev-vdW-DF2, RPBE-D3, HSE06-D3 and ωB97M-V are self-consistent single points on those structures, at 510 eV (570 for ωB97M-V). D3 is the dftd3 library's, with zero damping for RPBE and Becke–Johnson damping for HSE06. The free adsorbate is in a box, at Γ, relaxed from a conformer that the learned potential OrbMol chose. The DFT code's cutoffs are the middle of a smooth edge, and its single points have its search for lower electronic states. The slab's runs have no spin, and that with the adsorbate was tested for a magnetic state.", "slab": "The slab was cut from the bulk crystal, with two sheets of tetrahedra. Its lowest layers are held at the bulk's places, and their cut bonds are capped with H. Its top was annealed with the learned potential PET-MAD-S 1.6, and r²SCAN+rVV10 then chose among several forms. Its cell has 64 O, 32 Si and 16 H, and one adsorbate on one side, which is 0.61 per nm².", "search": "The learned potential PET-MAD with D3 and another learned potential proposed poses from 240 starts and 48 further moves. DFT took a few steps in 10 trials, and went on to relax 4. The search was for the whole molecule, and didn't look for its reactions, whose products may lie much lower. Starts were put in contact, so a barrier may lie between the gas and a structure here.", "known_errors": "Against 14 measured energies of small molecules on hydroxylated silica, r²SCAN+rVV10 failed our check. It missed them by 0.51 eV on average (95% of their mean), mostly binding too strongly, and changes between like cases by 0.30 eV (326%). The other methods' errors in the energies were 83% in rev-vdW-DF2, 78% in RPBE-D3, 101% in HSE06-D3 and 93% in ωB97M-V. All but one of those cases set a powder against the best site of a small patch of glass, which has deep hollows and strained Si. They leave out additions across a Si–O bond, by a rule made after the first results. On quartz, the one crystal, r²SCAN+rVV10's error was 5%. None of those adsorbates had Si. In 76 adsorptions of molecules on silicon and, less often, its oxide and nitride, mostly weak ones, the mean differences from our values corrected to CCSD(T) were 8% (0.05 eV) for r²SCAN+rVV10, 10% for rev-vdW-DF2, 12% for ωB97M-V, 15% for RPBE-D3 and 17% for HSE06-D3. In 70 random cases, two searches that were at least as thorough as this one differed by over 0.05 eV in five (by up to 1.2 eV, or about 50%), and in a sixth only one of them found a minimum with the molecule whole. So a lower structure is missed in a few per cent or more. In 25 cases, 1.3 to 2 times the area moved the energy by 0.02 eV on average (1%), and 0.19 at most. In 27 cases on nine crystalline faces, a slab half as thick again moved it by 0.01 eV on average (1%) and 0.08 at most, but on rutile TiO₂(110) the thickness moved it by up to 0.3 eV (12%).", "adsorption_energy_eV": {"r²SCAN+rVV10": -1.14, "rev-vdW-DF2": -1.06, "RPBE-D3": -1.07, "HSE06-D3": -1.2, "ωB97M-V": -1.11}, "agreement": "The 5 functionals agree on the sign. They span 0.14 eV, or 12% of r²SCAN+rVV10's value.", "log10_of_the_desorption_rate_per_s": {"about": "Only an estimate, which takes the binding energy for the barrier. Its prefactor of 1e16 per second is assumed, and could be off by two or three powers of ten. Each 0.1 eV of error in the energy is about another, and r²SCAN+rVV10 mostly binds too strongly, so the true rate is probably higher, and may lie outside the range. A reaction may come first.", "150 °C": {"r²SCAN+rVV10": 2, "range_over_the_functionals": [2, 3]}, "300 °C": {"r²SCAN+rVV10": 6, "range_over_the_functionals": [5, 7]}}, "in_r²SCAN+rVV10": {"geometry": {"about": "A bond here is a distance within 0.4 Å of the sum of two covalent radii, or 0.3 Å with H.", "binding": "No atom of it is within bonding distance of the surface. It donates 1 hydrogen bond and accepts 2 hydrogen bonds.", "hydrogen_bonds_ang": [{"surface O–H···N": 1.72}, {"surface O–H···N": 1.87}, {"adsorbate N–H···O": 2.1}], "height_of_its_lowest_C_over_the_outermost_O_ang": 1.26, "its_most_changed_bonds_free_and_adsorbed_ang": {"Si–N": [[1.72, 1.758], [1.712, 1.731]], "C–N": [[1.469, 1.495], [1.468, 1.491]], "Si–H": [[1.489, 1.471], [1.484, 1.482]]}, "largest_move_in_the_slab_but_for_H_ang": {"O": 0.34}, "shortest_distance_to_its_periodic_images_ang": 4.16}, "parts_of_the_energy_eV": {"straining_the_slab": 0.27, "straining_the_adsorbate": 0.24, "between_its_periodic_images_without_the_slab": -0.01, "joining_the_two_in_those_shapes": -1.64}, "rVV10's_term_within_the_whole_eV": -0.49, "bader_charges_e": {"net_on_the_adsorbate's_atoms": 0.14, "at_its_closest_bonds_before_and_after": {"surface H (which had bonds to 1 O)": [0.62, 0.63], "adsorbate N (which had bonds to 1 C, 1 H and 1 Si)": [-1.55, -1.51], "adsorbate H (which had bonds to 1 N)": [0.36, 0.41], "surface O (which had bonds to 1 H and 1 Si)": [-1.45, -1.46]}}, "dipole_of_the_free_adsorbate_debye": 1.26, "shift_of_the_vacuum_level_on_adsorption_eV": -0.73, "other_relaxed_structures": [{"binding": "No atom of it is within bonding distance of the surface. It donates 1 hydrogen bond and accepts 1 hydrogen bond.", "energy_from_the_same_zero_eV": -1.03}, {"binding": "No atom of it is within bonding distance of the surface. It accepts 1 hydrogen bond.", "energy_from_the_same_zero_eV": -0.99}], "structure": {"about": "In Å, from the slab's nearest atom, with z along the outward normal.", "cell_ang": [[12.857, 0.0, 0.0], [-2.052, 12.692, 0.0], [0.0, 0.0, 32.0]], "adsorbate": ["Si -2.22 0.56 1.45", "H -3.13 0.29 2.58", "H -2.88 0.15 0.20", "C -1.99 4.62 1.95", "C -1.75 3.21 2.49", "C -2.77 2.92 3.59", "C -0.33 3.11 3.06", "N -1.92 2.26 1.36", "H -1.79 5.37 2.72", "H -1.33 4.82 1.10", "H -3.03 4.73 1.63", "H -2.58 1.96 4.08", "H -2.73 3.70 4.34", "H -3.79 2.89 3.18", "H -0.18 3.83 3.87", "H 0.41 3.31 2.28", "H -0.16 2.11 3.47", "H -1.23 2.51 0.65", "C -0.98 -2.15 3.21", "C -0.65 -1.82 1.75", "C -1.66 -2.49 0.83", "C 0.76 -2.29 1.42", "N -0.71 -0.34 1.53", "H -0.26 -1.66 3.88", "H -1.98 -1.81 3.48", "H -0.92 -3.22 3.38", "H -2.69 -2.21 1.07", "H -1.48 -2.24 -0.22", "H -1.58 -3.58 0.93", "H 1.50 -1.79 2.05", "H 1.01 -2.09 0.38", "H 0.85 -3.37 1.59", "H -0.03 0.11 2.14"], "nearest_atoms_of_the_slab": ["H 0.00 0.00 0.00", "H -3.02 2.92 0.00", "O 0.32 3.41 -0.46", "H 0.65 2.49 -0.51", "H -3.34 5.76 -0.36", "O -3.74 -1.14 -1.80", "O 1.10 -1.88 -2.25", "O -1.24 -0.93 -2.59", "O -2.61 1.24 -2.28", "O 0.41 0.33 -0.86", "O -3.36 3.38 -0.81", "O -1.59 -6.01 -0.44", "O -0.01 -4.26 -1.76", "Si -2.72 -0.30 -2.74", "O -5.31 -2.86 -0.44", "Si 0.27 -0.49 -2.25", "O -2.59 -4.43 -2.23", "H -5.07 -3.79 -0.38", "H 3.77 -0.55 -0.35", "Si -1.26 -5.28 -1.86", "O -0.90 5.03 -2.17", "Si 1.02 -3.43 -2.71", "Si 0.46 4.21 -1.87", "Si -3.45 2.62 -2.24", "O 4.22 -2.97 -0.78", "Si -5.01 -2.13 -1.87", "O 2.49 -4.04 -2.49", "H -3.90 -6.21 -0.48"]}}, "orbital_levels_from_the_vacuum_eV": {"about": "A thin slab's edges differ from a thick crystal's, and may be those of either face. An empty level within 1.2 eV of the vacuum is left out.", "r²SCAN+rVV10": {"clean_slab_over_the_whole_zone": {"highest_filled": -8.31, "lowest_empty": -1.59}, "free_adsorbate": {"highest_filled": -5.37}, "with_the_adsorbate_on_the_mesh": {"highest_filled": -6.26, "shares_of_those_on_the_adsorbate": [0.89]}}, "HSE06": {"clean_slab_over_the_whole_zone": {"highest_filled": -9.17, "lowest_empty": -1.4}, "free_adsorbate": {"highest_filled": -6.06}, "with_the_adsorbate_on_the_mesh": {"highest_filled": -6.94, "shares_of_those_on_the_adsorbate": [0.9]}}}, "runs_below": "They are those on the slab with its adsorbate, and any that ran out of memory. The references' had like inputs, and are left out with their warnings. The first steps were stopped after six on purpose, which the DFT code can call a failure.", "run_times": ["relaxations with a learned potential, and not DFT (145 atoms): 36 s on one shared H100.", "search for poses with the learned potential PET-MAD-S 1.6.0 and D3 (145 atoms): 2,386 s on 16 vCPUs (AMD EPYC).", "r²SCAN+rVV10 first steps from several poses in the DFT code, 3 runs (145 atoms): 188 to 467 s each on 8 vCPUs (AMD EPYC).", "r²SCAN+rVV10 relaxation, 4 runs (145 atoms): 242 to 370 s each on 8 vCPUs (AMD EPYC, Intel Xeon).", "run in the DFT code that needed more memory, 3 runs: 100 to 131 s each on 8 vCPUs (AMD EPYC).", "r²SCAN+rVV10 single point, 3 runs (145 atoms): 103 to 165 s each on 16 vCPUs (AMD EPYC).", "rev-vdW-DF2 and RPBE single points (145 atoms): 58 s on 8 vCPUs (AMD EPYC).", "HSE06 single point (145 atoms): 19 s on one H200.", "ωB97M-V single point (145 atoms): 24 s on one H200."]}